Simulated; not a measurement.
{"film": "amorphous TeO₂", "guest": "Hf", "method": "Plane-wave PAW DFT in our DFT code, at Γ, in fixed periodic cells with one added atom of the guest. Many starts were proposed by a learned potential, and r²SCAN found every structure here, with a cutoff of 330 eV, coarse grids and a held total spin. Energies are single points at those structures, with a free spin and the program's search for lower electronic states, in r²SCAN, r²SCAN+rVV10 and PBEsol at 570 eV, and in HSE06 and DD-PBE0 at 510 eV. (The cutoffs are smooth, and the program's warnings quote their upper ends, 10% higher.) Another method may prefer another site, spin or path than r²SCAN's. DD-PBE0 is PBE0 with 1/ε∞ of exact exchange, here 0.22. A full shell with a wide gap was tested for a magnetic state only in r²SCAN. There is no spin–orbit coupling, and no thermal or zero-point term. A cell's highest filled and lowest empty Kohn–Sham levels are given where they lie at the guest, shifted for its images, which can put them outside the gap.", "cells": "The film is modelled by 6 periodic cells, with no surface, which were chosen from 8 for a low energy and a wide gap. First the learned potential PET-MAD-S 1.6 quenched them from the melt at a median rate of about 50 K/ps, with springs to keep hot anions from pairing. r²SCAN, in an earlier build of our DFT code, then aged each by keeping whichever of over 100 local disturbances lowered it, and r²SCAN+rVV10 relaxed it to zero stress. This record uses 2 of them.", "check_against_measurements": "We found no measured energy of solution or charge level to check these against. Ten ions' bonds in silica, two silicate glasses and As₂Se₃ were a mean of 3.7% from those in X-ray absorption, and mostly too long, which missed our mark of 3%. The measured ions have compensating charges nearby, which these lack, and six are in a glass of another composition.", "known_errors": "Cells scatter by a median 0.14 eV, and in 10 trials another seed's first search moved the stablest energy by a mean of 0.15 eV (each about 6% of a typical one), and at worst by 0.65 eV. In cells four times as large, 9 energies at charge +1 moved by a mean of 0.02 eV (about 1%), 16 at +2 by 0.10 eV (2%), and 10 at higher charges by 0.25 eV (5%), and at worst by 0.53 eV. About a tenth of charged sites have a potential that is centred away from the guest, and can be further off. VASP's r²SCAN, at the same structures, differed from 21 energies of solution by a mean of 0.04 eV (1.5%). A search twice as hard found a site over 0.1 eV lower for 16 of 81 charges, and ended that much higher for 3. Real films have rarer and deeper sites, and other defects, than a few small cells do, and their density may differ.", "film_alone": {"atoms_in_a_cell": {"O": 68, "Te": 34}, "density_g_per_cm3": 5.61, "r²SCAN_permittivity_at_Γ_as_a_median_of_three_cells": {"static": 24.56, "optical": 4.49}, "gap_at_Γ_eV": {"r²SCAN": 3.12, "r²SCAN+rVV10": 3.09, "PBEsol": 2.74, "HSE06": 3.91, "DD-PBE0": 4.42}}, "definitions": "An energy of solution is that of moving one atom from its own crystal (hcp Hf, relaxed in each semilocal method on a dense mesh), or from the vacuum, to the lowest site found in a cell. Any electrons go to or from the middle of that method's gap. A real contact sets another Fermi level, and each eV higher adds the charge × 1 eV, so a negative energy needn't mean that the metal dissolves. A charge is the whole cell's, and needn't be the guest's oxidation state. Its images are corrected by Kumagai and Oba's scheme. Charges from 0 to +4 were tried. A learned potential relaxed over 100 starts in a cell, in its voids and its bonds, and at each charge r²SCAN relaxed the lowest few and some others. In cell 1 r²SCAN also started from low sites found there for Ru and Pt. In cell 2 r²SCAN also started from low sites found there for Mn, Mg and Sn. The guest replaces no atom, so a slow reaction with the film could end lower. A charge has values only if r²SCAN leaves no loose electron, hole or spin in the film in at least half of the cells, though the film's own bonds may take up or give a pair of electrons. A level under 0 or over the gap lies in a band. Two of the film's atoms count as bonded up to 0.33 Å over their covalent radii's sum, unless both are Si, Ge, B or P and they share two or more N, O or C neighbours. A bond is listed as broken or made only if their distance also changes by over 0.5 Å, and a metal's contacts with metals, Si or Ge aren't listed.", "stablest_charge_at_mid-gap": {"r²SCAN": "+4", "r²SCAN+rVV10": "+4", "PBEsol": "+4", "HSE06": "+4", "DD-PBE0": "+4"}, "its_mean_energy_of_solution_eV": {"from_its_crystal": {"r²SCAN": -7.23, "r²SCAN+rVV10": -7.43, "PBEsol": -6.77}, "from_the_free_atom": {"r²SCAN": -13.59, "r²SCAN+rVV10": -14.11, "PBEsol": -13.84, "HSE06": -13.69, "DD-PBE0": -13.6}}, "references'_moments_μB": {"the_free_atom": 2.0}, "mean_charge_levels_over_the_valence_edge_eV": {"r²SCAN": {"+4/+2": 1.74, "+2/0": 1.91}, "r²SCAN+rVV10": {"+4/+2": 1.73, "+2/0": 1.89}, "PBEsol": {"+4/+2": 1.56, "+2/0": 1.69}, "HSE06": {"+4/+2": 2.26, "+2/0": 2.45}, "DD-PBE0": {"+4/+2": 2.5, "+2/0": 2.69}}, "methods_agree_on": {"the_stablest_charge": true, "the_sign_from_its_crystal": true, "the_sign_from_the_free_atom": true}, "by_charge": {"0": {"mean_from_its_crystal_eV": {"r²SCAN": -6.18, "r²SCAN+rVV10": -6.37, "PBEsol": -5.75}, "mean_from_the_free_atom_eV": {"r²SCAN": -12.54, "r²SCAN+rVV10": -13.06, "PBEsol": -12.81, "HSE06": -12.07, "DD-PBE0": -12.05}, "r²SCAN_lowest_sites": {"cell 1": {"from_its_crystal_eV": -6.24, "film's_bonds_changed": {"broken": {"Te–O": 29}, "made": {"Te–O": 28}}, "neighbours_Å": "O 2.03, O 2.09, O 2.10, O 2.12, O 2.14, O 2.19", "guest's_Bader_charge_e": 2.67, "cell's_moment_μB": 0, "atoms_within_3.6_Å_of_the_guest_xyz": "O 0.95 0.07 1.80; O 1.49 1.41 -0.43; O 1.49 -1.39 -0.49; O -1.18 1.74 0.33; O -1.66 -0.54 1.24; O -0.77 0.09 -2.04; Te -1.62 -1.69 -1.77; Te -2.63 1.06 1.49; Te 3.29 0.84 -0.17; Te 0.29 -0.18 3.55"}, "cell 2": {"from_its_crystal_eV": -6.11, "film's_bonds_changed": {"broken": {"Te–O": 7}, "made": {"Te–O": 1, "Te–Te": 1}}, "neighbours_Å": "O 2.00, O 2.06, O 2.11, O 2.14, O 2.14, O 2.19, Te 3.09", "guest's_Bader_charge_e": 2.69, "cell's_moment_μB": 0, "highest_filled_level": {"over_the_film's_valence_edge_eV": 0.74, "share_on_the_guest": 0.02}, "atoms_within_3.6_Å_of_the_guest_xyz": "O 1.17 1.58 0.36; O 0.18 -0.62 -1.96; O -1.56 -1.42 0.17; O 0.23 -0.79 1.98; O 1.80 -1.16 -0.01; O -1.31 1.35 1.12; Te -1.41 1.91 -1.97; Te -1.04 -2.16 2.31; Te -0.50 2.25 2.52; Te 2.17 -2.22 1.51; Te 3.09 1.47 0.48"}}}, "+2": {"mean_from_its_crystal_eV": {"r²SCAN": -6.88, "r²SCAN+rVV10": -7.06, "PBEsol": -6.39}, "mean_from_the_free_atom_eV": {"r²SCAN": -13.24, "r²SCAN+rVV10": -13.74, "PBEsol": -13.46, "HSE06": -13.07, "DD-PBE0": -13.02}, "r²SCAN_lowest_sites": {"cell 1": {"from_its_crystal_eV": -7.01, "charge_correction_in_that_eV": 0.25, "film's_bonds_changed": {"broken": {"Te–O": 27}, "made": {"Te–O": 27}}, "neighbours_Å": "O 2.03, O 2.05, O 2.05, O 2.12, O 2.12, O 2.16", "guest's_Bader_charge_e": 2.7, "cell's_moment_μB": 0, "atoms_within_3.6_Å_of_the_guest_xyz": "O 1.12 -0.22 1.67; O -1.06 1.71 0.37; O 1.59 1.09 -0.72; O 0.13 -2.09 -0.26; O -1.63 -0.57 1.22; O -0.78 -0.36 -1.98; Te -0.73 -2.27 -1.94; Te -2.49 1.07 1.56; Te 0.32 -0.51 3.41; O -0.82 1.09 3.20; Te 3.41 0.86 -0.20"}, "cell 2": {"from_its_crystal_eV": -6.74, "charge_correction_in_that_eV": 0.19, "film's_bonds_changed": {"broken": {"Te–O": 7}, "made": {"Te–O": 3}}, "neighbours_Å": "O 1.95, O 1.98, O 2.09, O 2.13, O 2.19, O 2.35", "guest's_Bader_charge_e": 2.74, "cell's_moment_μB": 0, "atoms_within_3.6_Å_of_the_guest_xyz": "O -0.36 -1.80 -0.68; O -1.90 0.35 0.42; O 0.15 1.05 -1.80; O 0.45 -0.39 2.04; O 0.98 1.85 0.65; O 2.22 -0.76 0.08; Te 2.15 0.33 2.43; Te 2.06 2.84 -0.52"}}}, "+4": {"mean_from_its_crystal_eV": {"r²SCAN": -7.23, "r²SCAN+rVV10": -7.43, "PBEsol": -6.77}, "mean_from_the_free_atom_eV": {"r²SCAN": -13.59, "r²SCAN+rVV10": -14.11, "PBEsol": -13.84, "HSE06": -13.69, "DD-PBE0": -13.6}, "r²SCAN_lowest_sites": {"cell 1": {"from_its_crystal_eV": -7.36, "charge_correction_in_that_eV": 0.81, "film's_bonds_changed": {"broken": {"Te–O": 28}, "made": {"Te–O": 27}}, "neighbours_Å": "O 2.02, O 2.04, O 2.04, O 2.13, O 2.14, O 2.21", "guest's_Bader_charge_e": 2.71, "cell's_moment_μB": 0, "atoms_within_3.6_Å_of_the_guest_xyz": "O 1.12 -0.24 1.66; O -1.06 1.69 0.38; O 1.60 1.07 -0.68; O -1.64 -0.61 1.21; O -0.01 -2.11 -0.35; O -0.76 -0.30 -2.05; Te -1.07 -2.17 -1.90; Te -2.50 1.03 1.56; Te 0.34 -0.51 3.41; Te 3.40 0.80 -0.14; O -0.83 1.09 3.22"}, "cell 2": {"from_its_crystal_eV": -7.1, "charge_correction_in_that_eV": 0.96, "film's_bonds_changed": {"broken": {"Te–O": 12}, "made": {"Te–O": 9}}, "neighbours_Å": "O 2.10, O 2.12, O 2.12, O 2.15, O 2.17, O 2.17, O 2.26", "guest's_Bader_charge_e": 2.82, "cell's_moment_μB": 0, "atoms_within_3.6_Å_of_the_guest_xyz": "O -0.69 1.60 1.17; O 0.54 -1.67 -1.18; O -1.12 0.57 -1.71; O 1.85 -0.53 0.96; O -1.92 -0.98 0.22; O 1.30 1.57 -0.77; O -0.35 -0.96 2.02; Te 1.43 -1.51 2.49; O 0.63 -3.30 1.12"}}}}, "charges_with_no_value": {"+1": "In r²SCAN much of the spin lies in the film, away from the guest, in most or all of the cells.", "+3": "In r²SCAN much of the spin lies in the film, away from the guest, in most or all of the cells."}, "doubts": ["Some of these results are doubtful; see the notes after them."], "notes_on_the_results": {"doubts": ["At charge +2 in cell 1, the film ends 0.06 eV lower in r²SCAN once the guest is taken out again, and that gain isn't counted.", "At charge +4 in cell 1, the film ends 0.06 eV lower in r²SCAN once the guest is taken out again, and that gain isn't counted."]}, "run_times": ["the guest's starting places, by geometry alone, 2 runs: 5 s each on 4 vCPUs (AMD EPYC 9755).", "relaxations with a learned potential, and not DFT, 20 runs (103 atoms): 4 to 23 s each on one shared H100.", "relaxations at each charge, in r²SCAN at the searches' cutoff, in our DFT code, 2 runs (103 atoms): 123 to 138 s each on one H100.", "relaxations at each charge, in r²SCAN at the searches' cutoff, in our DFT code, 9 runs (103 atoms): 156 to 3,015 s each on 4 vCPUs (AMD EPYC 9755).", "relaxations of the film with the guest taken out, in r²SCAN at the searches' cutoff, in our DFT code, 5 runs (102 atoms): 319 to 892 s each on 4 vCPUs (AMD EPYC 9755).", "single points in r²SCAN, with the search for lower states, in our DFT code, 5 runs (102 atoms): 167 to 355 s each on 8 vCPUs (AMD EPYC 9755).", "single points in r²SCAN, then r²SCAN+rVV10, then PBEsol, with the search for lower states, in our DFT code, 8 runs (102 to 103 atoms): 82 to 347 s each on 8 vCPUs (AMD EPYC, AMD EPYC 9755).", "single points in HSE06, then DD-PBE0, with the search for lower states, in our DFT code, 2 runs (102 atoms): 13 to 18 s each on one H200.", "single points in HSE06, then DD-PBE0, with the search for lower states, in our DFT code, 6 runs (103 atoms): 15 to 33 s each on one H100.", "the free atom in r²SCAN, in our DFT code (1 atoms): 132 s on 8 vCPUs (AMD EPYC).", "the free atom in r²SCAN+rVV10, in our DFT code (1 atoms): 177 s on 8 vCPUs (AMD EPYC).", "the free atom in PBEsol, in our DFT code (1 atoms): 54 s on 8 vCPUs (AMD EPYC).", "the free atom in HSE06, in our DFT code (1 atoms): 108 s on 8 vCPUs (AMD EPYC).", "the free atom in DD-PBE0, in our DFT code (1 atoms): 149 s on 8 vCPUs (AMD EPYC 9755).", "the guest's own crystal, relaxed in r²SCAN, in our DFT code (2 atoms): 23 s on 8 vCPUs (AMD EPYC).", "the guest's own crystal, relaxed in r²SCAN+rVV10, in our DFT code (2 atoms): 26 s on 8 vCPUs (AMD EPYC).", "the guest's own crystal, relaxed in PBEsol, in our DFT code (2 atoms): 13 s on 8 vCPUs (AMD EPYC)."]}